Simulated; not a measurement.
{"formula": "C16H20FeN14S2", "space_group": "P-1", "property": "refractive index and optical absorption", "method": {"name": "r²SCAN+rVV10 by independent particles, moved to HSE06's gap, without excitons, local fields, phonons or spin–orbit coupling", "program": "dft"}, "notes": ["Local fields would lower the index and the absorption most for light polarised perpendicular to its chains.", "The onsets share the error of HSE06's gap. In our tests on eight compounds of Cr, Fe, Co or Ni without moments, HSE06's gap was always wider than the measured one, by 0.5 to 2.3 eV, about as much as it lay above plain r²SCAN's.", "Coordinates of k are in the reciprocal axes of the conventional cell.", "The remaining notes are on the crystal's structure and ground state.", "The gap in r²SCAN+rVV10 is typically 20 to 30% too narrow, by our tests."], "caution": "Some of these results are doubtful; see the notes after them.", "values": {"refractive_index_at_long_wavelengths": 1.78, "electronic_permittivity": 3.18, "refractive_index_at_589_nm": 1.82, "refractive_index_at_589_nm_by_polarisation": {"at 30° from b": 1.71, "at 41° from a": 1.75, "at 23° from c": 1.99}, "birefringence_at_long_wavelengths": 0.251, "birefringence_at_589_nm": 0.276, "abbe_number": 28, "onset_of_direct_absorption_at_1_per_μm_eV": 4.11, "onset_above_band_gap_eV": 0.02, "onset_of_direct_absorption_at_10_per_μm_eV": 4.31, "direct_absorption_at_589_nm_per_μm": 0, "efficiency_of_an_ideal_solar_cell_0.5_μm_thick_by_direct_absorption_percent": 0.0}, "structure": {"cell": {"a": 7.714, "b": 8.412, "c": 9.504, "alpha": 76.1, "beta": 70.48, "gamma": 63.5}, "sites": [["Fe", "1a", 0, 0, 0], ["C", "2i", 0.1286, 0.31, 0.8893], ["C", "2i", 0.1574, 0.0232, 0.248], ["C", "2i", 0.1744, 0.1722, 0.7118], ["C", "2i", 0.2258, 0.5021, 0.4166], ["C", "2i", 0.3252, 0.6871, 0.8453], ["C", "2i", 0.3519, 0.3393, 0.5037], ["C", "2i", 0.354, 0.5569, 0.2701], ["C", "2i", 0.4479, 0.7889, 0.9538], ["N", "2i", 0.0831, 0.0327, 0.1547], ["N", "2i", 0.0997, 0.1746, 0.86], ["N", "2i", 0.2144, 0.391, 0.7681], ["N", "2i", 0.2426, 0.3013, 0.6563], ["N", "2i", 0.2717, 0.8144, 0.9305], ["N", "2i", 0.3962, 0.3464, 0.1103], ["N", "2i", 0.4774, 0.4095, 0.1786], ["H", "2i", 0.0915, 0.3448, 1.0008], ["H", "2i", 0.1173, 0.4712, 0.391], ["H", "2i", 0.1443, 0.6164, 0.4826], ["H", "2i", 0.1775, 0.0834, 0.6449], ["H", "2i", 0.2289, 0.6605, 0.8025], ["H", "2i", 0.2584, 0.6653, 0.2055], ["H", "2i", 0.4078, 0.2204, 0.4473], ["H", "2i", 0.4568, 0.6017, 0.288], ["H", "2i", 0.4817, 0.3539, 0.5122], ["H", "2i", 0.4587, 0.8694, 0.0206], ["S", "2i", 0.2678, 1.0018, 0.3738]], "relaxed_in": "r²SCAN+rVV10", "starting_structure": "a measured one from the Crystallography Open Database"}, "ground_state": {"method": "r²SCAN+rVV10", "program": "dft", "energy_above_hull_meV_per_atom": 214, "magnetic_order": "none"}, "notes_on_the_results": {"notes": ["The shift to HSE06's gap, of 1.39 eV, is probably set by d or f levels. It would then be false for the other transitions, and this spectrum far from the real one.", "Every transition is moved up by 1.39 eV, which makes the least direct gap 4.11 eV, as in HSE06. The band gap in HSE06 is 4.08 eV, and without phonons nothing is absorbed between the two.", "The transition across r²SCAN+rVV10's least direct gap, at the zone-boundary point k = (0.5, 0, 0.5), is forbidden or nearly so: its Kane energy 2|p|²/m is under 0.01 eV. The first transition at that point whose mean Kane energy is 1 eV or more lies 1.59 eV higher.", "Some polarisation reaches 1 per μm at 4.11 eV, and at 4.24 eV all of them do, a spread of 0.14 eV. The first polarisation lies at 46° from a and the last at 50° from b, 89° apart.", "Up to 11 eV, the mean ε₂, smoothed, has 5 peaks, of which the lowest in energy and the most prominent are 0.56 at 4.4 eV, 3.9 at 5.7 eV, 5.3 at 7.5 eV and 4.2 at 8.1 eV.", "If this gap lies between the filled and the empty d levels of Fe, HSE06 may overstate it, since in pyrite it sets such levels over 1 eV farther apart than GW does (Zhang and Jiang, 2021, Front. Chem. 9, 747972). The onsets would then be too high, and the index too low.", "The remaining notes are on the crystal's structure and ground state.", "Its volume ends 9% smaller than in the measured structure from which it began. The calculation leaves out thermal and zero-point expansion.", "An atom of Fe has a shortest bond of 1.91 Å, against 2.11 in the starting structure. So it may have ended in a lower spin state than the real crystal's, and then the structure, moments and gap aren't the real one's."], "on_the_method": {"known_error": "In our test on pyrite, in which so large a shift was set by d levels, this method put the edge of absorption over 1 eV too high."}}, "run_times": {"this_property": ["HSE06 single point with band energies (53 atoms, 18 k-points, bands at 7 k-points): 36 s on 32 vCPUs (AMD EPYC).", "r²SCAN+rVV10 single point with independent-particle optics, 2 runs (53 atoms, 48 k-points): 39 s (1 k-point for the optics, 79 empty bands) and 9.8 min (132 empty bands) on 16 vCPUs (AMD EPYC).", "Together these used 3.1 vCPU-hours."]}}